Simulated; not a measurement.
{"step": "Cu(iPr-amd)* → Cu* + iPr-amd*", "covered_by": "CH3CH(CH2)CH3*, 5 in the cell, or 2.7 a nm²", "abbreviations": {"CH3CH(CH2)CH3": "isobutyl, C4H9", "iPr-amd": "N,N'-diisopropylacetamidinate, C8H17N2"}, "face": "θ-CuAl₂(001)", "about": "Part of a network of reactions for the thermal atomic layer deposition of CuAl2 on itself. The slab was cut from the crystal at rev-vdW-DF2's lattice (a = 6.044, c = 4.870 Å), and is 7.1 Å thick, with its lowest 55% of atoms held and Al outermost. In rev-vdW-DF2 it had the lowest surface energy of 29 endings of 9 low-index faces that aren't polar, each in its smallest cell, at chemical potentials midway between those of the film's equilibria with its two neighbouring solids. In rev-vdW-DF2's tests of this slab with Cl, CO and an adatom, a finer k-mesh than the energies' moved an energy of adsorption by up to 0.07 eV (5.8%), a wider cell (where the site was the same) by 0.02 eV (1.8%), and more held layers by 0.10 eV (8.0%), where the percentages are of those energies' mean size. The film is taken to be this form of the crystal, though it may grow in another, or be amorphous.", "method": "Plane-wave PAW DFT in our DFT code. rev-vdW-DF2 made the structures and vibrations, from starts that learned potentials proposed, and r²SCAN+rVV10, optB88-vdW and RPBE are single points on those structures. optB88-vdW is close kin to rev-vdW-DF2, so their agreement shows little. RPBE has no dispersion, so it binds large fragments too weakly, to the slab and to each other. A star marks what is adsorbed. Energies are electronic, with no zero-point energy unless they say so. PET-MAD ran with D3 dispersion. The slab is Al80Cu30, with its lowest 60 atoms held, in a cell of 1.83 nm² by 25 Å, with a dipole correction. Its k-mesh is 2×2 shifted for structures and 3×3 for energies, which are extrapolated from a Gaussian smearing of 0.2 eV. Each energy had a search for lower electronic states. rev-vdW-DF2's also tested for a magnet, and the other methods have spin only where it found one. In a bond or a structure the slab's atoms are marked (s) and the layer's (l), and z is from the slab's highest atom under the layer alone. Atoms count as bonded within 1.22 times the sum of their covalent radii plus 0.1 Å, and hollows of different stacking aren't told apart. Wavenumbers are with the slab held still, so by the reduced mass the stretch of a bond to one of its atoms is too low, by up to about half where that atom is much the lighter. The layer is held still too, so the stretch of a heavy atom's bond to one of its light atoms can be several times too low. The layer's copies are spectators, and whatever the equation names is added to them. Every structure has that same count, which stay whole on the slab but are arranged anew, and its energy is taken against the layer alone, as its own search arranged it, which needn't be the lowest way. What is added can squeeze the spectators into the rest of a small cell, which can cost more than on a wide face at this coverage. Only a metal atom that is added, bare or in a complex, may bond to spectators, and not if one of its ligands is their like. Any other bond to one counts as another species, and so as another step. Whether such a layer would form, or last at a process's temperature, isn't tested here. Each reactant and product is at its lowest found, in a cell of its own with the whole layer. But Cu(iPr-amd)* was sought by landing the free molecule, so a lower form may lie behind a barrier. A path may pass through such a form, and the values still count from the given one.", "the_layer_alone_in_rev-vdW-DF2": {"copies_by_their_bonds": {"C to 1 Al": 5}}, "search": "The learned potential PET-MAD began 32 scans, tried tops in 80 further arrangements of the spectators, and refined the lowest. DFT tried 3 of its lowest paths, and a lower one may exist. Moves between sites, of the spectators too, are taken to be faster than the step.", "known_errors": ["Against 15 barriers of small molecules on Ru, Rh, Ir and NiAl, derived from measurements (three are those of functionals that match molecular beams, one of them RPBE), the mean absolute error was 0.41 eV (46% of the mean size) in rev-vdW-DF2, 0.50 (55%) in r²SCAN+rVV10, 0.35 (39%) in optB88-vdW and 0.16 (18%) in RPBE. On average rev-vdW-DF2 put the 7 from the gas 0.56 eV (77%) too low, the 5 splittings on the surface 0.29 eV (31%) too low and the 3 recombinations 0.28 eV (22%) too high. In rev-vdW-DF2, 29 differences between them of over 0.2 eV (0.87 on average) were 58% off, and 86% had the right sign. So rev-vdW-DF2 missed our pass mark (0.2 eV and 25%, with differences under 50% off and 85% right in sign). RPBE met it. Trends between faces are barely tested. No measured case had a halogen, a precursor or a large ligand, or was on Mo or a silicide.", "In all 26 whole reactions that were checked against tabulated enthalpies (of metal halides, carbonyls and RuO₄), all four methods put the way from the gaseous precursor to the film too far uphill, by a mean 1.6 to 1.9 eV a molecule (47% to 57% of the mean size). Their spread doesn't show this error, and how it's shared among the steps is unknown.", "That check is of clean faces. Among spectators only two values were checked, water's binding among O on Ru and CO's barrier to burning among O on Rh (with 0.44 of a layer, against the measured 0.5), and the mean absolute error was 0.18 eV (20% of the mean size) in rev-vdW-DF2, 0.33 (37%) in r²SCAN+rVV10, 0.18 (21%) in optB88-vdW and 0.27 (30%) in RPBE. These are too few for a pass.", "A lower arrangement may exist. A fragment that is no step's reactant has seldom had such a start.", "Of 161 random states and tops on covered faces, a search twice as long from another seed found one lower by over 0.1 eV for 29 (18%), by 1.12 eV at most, and only a higher one for 25. It found one for 1 of the 2 that had none.", "In 14 random cases with no spin in the narrower cells, VASP's r²SCAN+rVV10 gave the saddles' heights over their two ends within 0.008 eV of this program's on average (1.0% of their mean size), and 0.04 eV at worst."], "outcome": "The top is a saddle that was converged on DFT's forces, with a negative curvature along its mode. DFT relaxations from its two sides gave the structures before and after it. Those could stop at 0.05 eV/Å, so either may be a shelf and no true minimum.", "top_above_the_reactants_eV": {"covered": {"rev-vdW-DF2": 0.78, "r²SCAN+rVV10": 0.89, "optB88-vdW": 0.72, "RPBE": 1.02, "range": "0.30 eV, 35% of their mean size (0.17 eV without RPBE)"}, "clean": {"rev-vdW-DF2": 0.62, "r²SCAN+rVV10": 0.74, "optB88-vdW": 0.57, "RPBE": 0.77}}, "top_above_the_free_molecule_eV": {"covered": {"rev-vdW-DF2": -3.68, "r²SCAN+rVV10": -3.98, "optB88-vdW": -4.05, "RPBE": -0.81, "range": "3.24 eV, 104% of their mean size (0.37 eV without RPBE)", "signs": "agree"}, "clean": {"rev-vdW-DF2": -3.7, "r²SCAN+rVV10": -3.94, "optB88-vdW": -3.86, "RPBE": -2.1}}, "rise_of_the_top_from_the_clean_face_eV": {"rev-vdW-DF2": 0.01, "r²SCAN+rVV10": -0.04, "optB88-vdW": -0.19, "RPBE": 1.28, "range": "1.47 eV, 387% of their mean size (0.20 eV without RPBE)", "signs": "differ, but only by RPBE's"}, "entrance": "PET-MAD pressed the molecule through the layer onto the slab and lifted it off in several ways, and DFT relaxed only the highest point of the lowest one or two, with the height of its centre held and springs that keep its bonds from stretching far, which can raise it. A point whose layer then moved by over 0.8 Å is passed over, so the easiest way in may be lower. It lay 6.7 Å from the slab, and at -0.28 eV against the free molecule in rev-vdW-DF2. So no clear barrier over the gas was seen, but the potential may hide one further in. The layer moved by up to 0.4 Å in that relaxation, so a point further in may lie higher.", "rates": {"about": "By transition-state theory, at kT/h over the highest in free energy of the top and the two sides, with no tunnelling, diffusion or count of equivalent paths. Where two fragments meet, a constant is per site, and is to be multiplied by both coverages. The adsorbate's atoms vibrate harmonically on a rigid slab, with imaginary modes and those under 50 cm⁻¹ raised to that, which understates the entropy of what is loosely bound. They leave out the layer's own vibrations and the entropy of its arrangements. The products apart have no energy here, so no rise to them is counted.", "°C": [200, 300, 400], "forward": {"rev-vdW-DF2_zero_point_change_to_the_top_eV": -0.02, "rev-vdW-DF2_prefactor_over_the_top_at_300_°C_per_s": "2.5e+12", "log10_rate_constant_per_s": {"rev-vdW-DF2": [4.4, 5.8, 6.8], "r²SCAN+rVV10": [3.2, 4.8, 5.9], "optB88-vdW": [5.0, 6.3, 7.2], "RPBE": [1.8, 3.6, 4.9], "range": [3.2, 2.7, 2.3], "range_without_RPBE": [1.8, 1.5, 1.3]}}, "from_the_gas": {"about": "Of an ideal gas that is trapped at every collision, and then either leaves or takes this step, on 15 sites a nm². It assumes a free way to where the path begins, which may be a ready hole in the layer, so the real chance may be orders of magnitude lower.", "collisions_per_site_and_s_at_10_Pa": [5600.0, 5100.0, 4700.0], "log10_chance_per_collision_if_the_way_in_is_free": {"rev-vdW-DF2": [0.0, 0.0, 0.0], "r²SCAN+rVV10": [0.0, 0.0, 0.0], "optB88-vdW": [0.0, 0.0, 0.0], "RPBE": [-0.9, -2.1, -3.0], "range": [0.9, 2.1, 3.0], "range_without_RPBE": [0.0, 0.0, 0.0]}}}, "in_rev-vdW-DF2": {"apart": {"Cu(iPr-amd)*": "Cu to 4 Al and 1 Cu; N to 1 Al"}, "along_the_path": {"before": {"eV_against_the_top_on_the_structures_mesh": -0.81, "parting_Cu1–N7_Å": 1.93, "bonded": "Cu to 4 Al and 1 Cu; N to 1 Al"}, "top": {"eV_against_the_top_on_the_structures_mesh": 0.0, "parting_Cu1–N7_Å": 2.7, "bonded": "Cu to 4 Al and 1 Cu; N to 1 Al (×2)"}, "after": {"eV_against_the_top_on_the_structures_mesh": -0.85, "parting_Cu1–N7_Å": 4.72, "bonded": "Cu to 5 Al and 2 Cu; N to 1 Al (×2)"}}, "at_the_top": {"bonds_to_the_slab_Å": {"Cu1–Al(s)": [2.35, 2.36, 2.81, 2.9], "Cu1–Cu(s)": [2.49], "N7–Al(s)": [2.05], "N18–Al(s)": [1.97]}, "own_bonds_Å": {"C2–C6": 1.52, "C6–N7": 1.36, "N7–C8": 1.49, "C8–C10": 1.53, "C8–C14": 1.52, "C6–N18": 1.33, "N18–C19": 1.49, "C19–C21": 1.53, "C19–C25": 1.53}, "bader_charge_e": -1.68, "bader_charges_e": {"Cu1": -0.7, "C2": 0.01, "C6": 0.99, "N7": -1.3, "C8": 0.33, "C10": 0.0, "C14": -0.01, "N18": -1.36, "C19": 0.31, "C21": 0.01, "C25": 0.01}, "work_function_eV": {"the_layer_alone": 4.08, "with_it": 3.56}, "wavenumbers_cm-1": "24i 74 86 88 96 105 120 139 151 152 162 166 170 197 223 246 259 272 300 346 357 393 427 438 476 500 508 588 680 782 818 868 900 908 912 929 941 990 1004 1023 1095 1117 1119 1130 1153 1177 1282 1292 1316 1337 1345 1347 1353 1355 1362 1371 1413 1416 1421 1425 1429 1434 1437 1443 1452 1472 1499 2789 2865 2903 2935 2946 2964 2970 2981 2996 3010 3011 3019 3019 3025 3029 3035 3169", "to_the_nearest_spectators_Å": ["H11–H(l) 2.01", "N7–H(l) 2.48", "C14–H(l) 2.59"], "structure_Å": "Cu1 0.00 0.00 0.71; C2 2.47 -1.76 4.02; H3 1.70 -1.22 4.58; H4 3.43 -1.35 4.31; H5 2.44 -2.82 4.34; C6 2.24 -1.68 2.52; N7 1.05 -2.11 2.02; C8 0.01 -2.40 3.06; H9 0.50 -2.83 3.94; C10 -0.68 -1.09 3.47; H11 -1.22 -0.68 2.60; H12 -1.41 -1.26 4.27; H13 0.04 -0.33 3.81; C14 -1.01 -3.43 2.62; H15 -0.54 -4.36 2.27; H16 -1.65 -3.04 1.81; H17 -1.66 -3.67 3.47; N18 3.19 -1.21 1.72; C19 4.51 -0.77 2.25; H20 5.05 -0.47 1.33; C21 5.37 -1.89 2.84; H22 5.47 -2.71 2.11; H23 4.99 -2.31 3.78; H24 6.38 -1.49 3.04; C25 4.43 0.53 3.07; H26 4.10 0.39 4.11; H27 3.73 1.23 2.58; H28 5.42 1.01 3.09; Cu(s) 0.91 -0.73 -1.49; Al(s) 0.87 -2.70 0.06; Al(s) -1.49 2.02 -0.53; Al(s) 1.36 1.56 -0.41; Al(s) -1.61 -1.08 -0.64; Al(s) 3.07 -0.76 -0.19; H(l) -3.08 0.06 2.77; H(l) 1.68 -4.37 2.85; H(l) -3.10 -4.94 2.40"}}, "doubts": ["Some of these results are doubtful; see the notes after them."], "notes_on_the_results": {"doubts": ["Cu(iPr-amd)*, with the layer, moves an atom of the slab by about 0.88 Å, so it doesn't simply lie on the face as that was cut.", "The top, with the layer, moves an atom of the slab by about 1.02 Å, so it doesn't simply lie on the face as that was cut.", "The top is taken against the reactant's rearranged layer too."]}, "run_times": ["a search for a fragment's layers with the learned potential PET-MAD (266 atoms): 10,090 s on 16 vCPUs (AMD EPYC).", "anneals by molecular dynamics, and relaxations with a learned potential, and not DFT (175 atoms): 129 s on one shared H100.", "relaxations with a learned potential, and not DFT (175 atoms): 1 s on one shared H100.", "rev-vdW-DF2 relaxation of a slab in our DFT code, 5 runs (175 atoms): 218 to 638 s each on 16 vCPUs (AMD EPYC, Intel Xeon).", "rev-vdW-DF2 single point on a slab in our DFT code, with a search for lower electronic states, 5 runs (175 atoms): 139 to 397 s each on 16 vCPUs (AMD EPYC, Intel Xeon).", "a search for a fragment's poses with the learned potential PET-MAD (138 atoms): 2,123 s on 16 vCPUs (Intel Xeon).", "a search for a step's saddles with the learned potential PET-MAD, 2 runs (138 to 203 atoms): 2,703 to 7,723 s each on 16 vCPUs (AMD EPYC, Intel Xeon).", "a search for a fragment's poses among spectators with the learned potential PET-MAD (203 atoms): 5,353 s on 16 vCPUs (Intel Xeon).", "rev-vdW-DF2 search for a saddle and its ends in our DFT code, with the learned potential PET-MAD choosing the steps (203 atoms): 3,166 s on 16 vCPUs (Intel Xeon).", "r²SCAN+rVV10 single point on a slab in our DFT code, with a search for lower electronic states, 2 runs (175 atoms): 244 to 445 s each on 16 vCPUs (AMD EPYC, Intel Xeon).", "optB88-vdW single point on a slab in our DFT code, with a search for lower electronic states, 2 runs (175 atoms): 185 to 298 s each on 16 vCPUs (Intel Xeon).", "RPBE single point on a slab in our DFT code, with a search for lower electronic states, 2 runs (175 atoms): 87 to 333 s each on 16 vCPUs (Intel Xeon).", "rev-vdW-DF2 single point on a slab in our DFT code, with a search for lower electronic states (203 atoms): 160 s on 32 vCPUs (AMD EPYC).", "r²SCAN+rVV10 single point on a slab in our DFT code, with a search for lower electronic states (203 atoms): 173 s on 32 vCPUs (AMD EPYC).", "optB88-vdW single point on a slab in our DFT code, with a search for lower electronic states (203 atoms): 72 s on 32 vCPUs (AMD EPYC).", "RPBE single point on a slab in our DFT code, with a search for lower electronic states (203 atoms): 45 s on 32 vCPUs (AMD EPYC).", "rev-vdW-DF2 force constants of an adsorbate by finite differences in our DFT code, 5 runs (203 atoms): 790 to 1,608 s each on 16 vCPUs (AMD EPYC, Intel Xeon)."]}